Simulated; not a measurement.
{"formula": "Nb4FeGe3", "space_group": "I4/mcm", "property": "magnetic moments under pressure", "method": {"name": "r²SCAN, from cells of slightly less and more volume with the shape and atoms relaxed, at 0 K", "program": "dft", "known_error": "In our tests of r²SCAN on three strongly magnetic metals, the net moment's fall with pressure was within 12% of the measured one in two of them, but three times too small in YFe₂, and in 29 crystals whose d ln m/d ln V was 1 or more, another meta-GGA found no magnetic order in half, and typically differed by a factor of two in the rest."}, "notes": ["The remaining notes are on the crystal's structure and ground state.", "r²SCAN puts the magnetic metals Cr, Fe and Co too low in energy beside many of their compounds, so one that has been made can seem unstable, most of all where that element is among its competing phases.", "r²SCAN can give a metal moments that are too large, or that the real one lacks, and can choose the wrong order."], "caution": "The crystal's structure or ground state is in some doubt; see the notes after the results.", "structure": {"cell": {"a": 10.1, "c": 4.979}, "sites": [["Nb", "16k", 0.0819, 0.2204, 0], ["Fe", "4b", 0, 0.5, 0.25], ["Ge", "4a", 0, 0, 0.25], ["Ge", "8h", 0.1554, 0.6554, 0]], "relaxed_in": "r²SCAN", "starting_structure": "a calculated one from the Alexandria database"}, "values": {"log_moment_slope_with_log_volume": 0.83, "hydrostatic_bulk_modulus_GPa": 181}, "ground_state": {"method": "r²SCAN", "program": "dft", "energy_above_hull_meV_per_atom": 17, "magnetic_order": "ferromagnetic", "kind_of_order_is_decided_in_this_method": false}, "notes_on_the_results": {"notes": ["With 2% less and more volume (steps of 0.02 in ln V), and the shape and atoms relaxed, in the same magnetic order, the pressure changes by +3.78 and −3.47 GPa, which is a bulk modulus of 181 GPa. Each 1% of volume changes a by 0.33% and c by 0.35%.", "The integral of the spin density's size, which is 0.44 μB per atom, changes by −1.73% when squeezed and by +1.60% when stretched, so d ln m/d ln V is 0.83. The net moment changes by −0.054 and +0.050 μB per formula unit.", "The remaining notes are on the crystal's structure and ground state.", "The magnetic order is undecided, since the lowest states are too close to rank with confidence."]}, "run_times": {"this_property": ["r²SCAN relaxation in a fixed cell, 5 runs (16 atoms, 360 k-points, spin-polarised): from 42 s to 67 s (both of those: 2 steps) on 16 vCPUs (Intel Xeon), summing to 4.5 min."]}}